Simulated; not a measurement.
{"formula": "Nb2Cr3Mn", "space_group": "R-3m", "property": "magnetocrystalline anisotropy and orbital moments", "method": {"name": "r²SCAN with spin–orbit coupling, in the projected form, by second variation, summed by tetrahedra, without the spins' canting", "program": "dft", "known_error": "On 20 ferromagnetic metals in our tests, given their measured structures and orders, it had the measured easy direction for 16 and the anisotropy constant within a factor of two for 10, but another order can reverse its sign. r²SCAN has no unique form for spins that can tilt. On 60 random magnets with small cells, in the DFT code but with smearing, older PAW data and coarser k-meshes, the spin–orbit part in its multicollinear form, which we trust less, differed from the projected form's by a median of 21%, and had the other sign for 6."}, "notes": ["The anisotropy field is 2K/M, the magnetic hardness is √(K/μ₀M²), and the bound on the energy product is for a coercivity as large as that field.", "The anisotropy is for 0 K, and includes the dipolar energy. We haven't tested the orbital moments against measurements.", "The remaining notes are on the crystal's structure and ground state.", "r²SCAN puts the magnetic metals Cr, Fe and Co too low in energy beside many of their compounds, so one that has been made can seem unstable, most of all where that element is among its competing phases.", "r²SCAN can give a metal moments that are too large, or that the real one lacks, and can choose the wrong order."], "caution": "The crystal's structure or ground state is in some doubt; see the notes after the results.", "structure": {"cell": {"a": 4.854, "c": 12.411}, "sites": [["Nb", "6c", 0, 0, 0.3765], ["Cr", "9d", 0.5, 0, 0.5], ["Mn", "3a", 0, 0, 0]], "relaxed_in": "r²SCAN", "starting_structure": "a calculated one from the Alexandria database"}, "values": {"anisotropy_constant_MJ_per_m3": 0.17, "anisotropy_energy_meV_per_magnetic_atom": 0.023, "easy_axis": "[110]", "hard_axis": "[1 −1 −2]", "direction_is_clear_of_the_k_point_error": true, "anisotropy_field_T": 1.2, "magnetic_hardness_parameter": 1.24, "bound_on_the_energy_product_kJ_per_m3": 28, "spin_magnetisation_T": 0.38, "orbital_moments_μB": {"spins along [110]": {"Nb": 0.003, "Cr": -0.017, "Mn": -0.002}, "spins along [1 −1 0.23]": {"Nb": 0.006, "Cr": -0.017, "Mn": -0.003}}}, "ground_state": {"method": "r²SCAN", "program": "dft", "energy_above_hull_meV_per_atom": 133, "magnetic_order": "ferrimagnetic", "kind_of_order_is_decided_in_this_method": false}, "notes_on_the_results": {"notes": ["In the calculated order, spins are opposed in 2/3 of the Cr–Cr pairs at 2.43 Å and in 1/3 of the Cr–Mn pairs at 2.50 Å. The real crystal's pattern can be another.", "Spin–orbit coupling is added to the collinear state by second variation. In r²SCAN the spin moments within atomic spheres are Nb −0.20; Cr 1.00 and −1.29; Mn 2.55 μB. The magnetic atoms are taken to be those of Cr and Mn.", "The easiest direction is [110]. Spins along [1 −1 0.23] cost 0.0230 meV per magnetic atom more, and along [1 −1 −2], the hardest, 0.1750. The barrier between the first two is K = 0.175 MJ/m³, to within about 0.024 from the k-points and how they are summed. The order has less symmetry than the crystal, and these directions are for one of its domains.", "In meV per magnetic atom, the energy along [1 −1 0.23] less that along [110] is made of +0.0089 from spin–orbit coupling in second variation with smearing, +0.0027 from removing the smearing and +0.0114 from the dipolar fields between the atoms (without a sample's shape). Half the change in each element's spin–orbit energy is Nb +0.0202, Cr −0.0034, Mn −0.0089. That splits what two elements cause together equally between them, and would add up to the first part if second order were exact.", "Orbital moments are means over a site's atoms, projected on orthogonalised (Löwdin) atomic orbitals, in second variation, and positive where parallel to the atom's spin.", "The dipolar part is summed over the spin density of the run without spin–orbit coupling. It leaves out each atom's field on itself, taking an atom to be all the points that lie nearest to it. With touching spheres as the atoms, it would be +0.0117 meV per magnetic atom, in place of +0.0114.", "In its projected form, r²SCAN sees the spin density only along the direction that is being tested, so a tilt of the spins away from that direction has no exchange field. Symmetry lets the spins cant when they lie along some of these directions. The projected form leaves out the energy of that canting, which can exceed the whole anisotropy, and reverse its sign.", "The finest k-mesh has 4,096 points. The directions' energies are summed on it by tetrahedra, which have no smearing but converge more slowly with the k-mesh. The density, the spin and orbital moments and the elements' shares have a Gaussian smearing of 0.1 eV. The PAW data and the cutoff, of 528 eV, are the defaults of the DFT code.", "The remaining notes are on the crystal's structure and ground state.", "The magnetic order is undecided, since the lowest states are too close to rank with confidence.", "In its magnetic order, a distortion strains the crystal by up to 2.9%, which is averaged out in the structure that is given."]}, "run_times": {"this_property": ["r²SCAN single point (6 atoms, 8×8×8 k-mesh, spin-polarised): 26 s on 4 vCPUs (Intel Xeon).", "NumPy and SciPy, dipolar sum over the spin density: 2 s on 4 vCPUs (Intel Xeon).", "r²SCAN single point with force-theorem magnetic anisotropy, continued from the converged state (6 atoms, 8×8×8 k-mesh, 16×16×16 k-mesh for the non-self-consistent bands, spin-polarised): 4.2 min on 4 vCPUs (Intel Xeon).", "Together these used 19 vCPU-minutes."]}}